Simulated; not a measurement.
{"formula": "InTi3Se6", "space_group": "P-3m1", "property": "magnetic ground state among collinear orders", "method": {"name": "r²SCAN+rVV10", "program": "dft", "known_error": "On metals with no moment on V to Ni or in an f shell in our tests, it told rightly whether a magnet has a net moment or is an antiferromagnet in 4 of 7, gave moments to 7 of 18 that have no magnetic order, and made weak magnets' moments several times too large. Its competing phases and elements may have used any of our builds. Put on one zero, their energies agreed within 0.13 meV per atom in nine of ten, but about one magnetic run in fifty ended in another state."}, "caution": "Some of these results are doubtful; see the notes after them.", "structure": {"cell": {"a": 3.545, "c": 20.578}, "sites": [["In", "1a", 0, 0, 0], ["Ti", "1b", 0, 0, 0.5], ["Ti", "2c", 0, 0, 0.2065], ["Se", "2d", "1/3", "2/3", 0.1306], ["Se", "2d", "1/3", "2/3", 0.4261], ["Se", "2d", "1/3", "2/3", 0.7207]], "relaxed_in": "r²SCAN+rVV10", "starting_structure": "a calculated one, made by putting other elements into a structure from the Materials Project or the Crystallography Open Database and relaxing it with the learned potential PET-OMat"}, "values": {"magnetic_order": "none", "kind_of_order_is_decided_in_this_method": true, "net_moment_μB_per_formula_unit": 0.0}, "ground_state": {"method": "r²SCAN+rVV10", "program": "dft", "energy_above_hull_meV_per_atom": 41}, "notes_on_the_results": {"notes": ["The crystal's relaxation moved far from the starting structure.", "Weak moments appear on a coarse mesh of k-points, but not on the finest."]}}